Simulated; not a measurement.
{"formula": "C11H15NO2", "space_group": "P2_1", "property": "refractive index and optical absorption", "method": {"name": "r²SCAN+rVV10 by independent particles, moved to HSE06's gap, without excitons, local fields, phonons or spin–orbit coupling", "program": "dft", "known_error": "In our tests on three crystals of molecules or rare-gas atoms the refractive index was 6 to 9% too high, partly because their relaxed cells are denser than the measured ones."}, "notes": ["Local fields, which are strong in a molecule or a molecular ion, would lower the index most along its bonds, and can halve the birefringence, though they hardly changed a carbonate's.", "The onsets rest on HSE06's gap, which is too narrow in such crystals, and leave out excitons, which lower a real edge and so take back much of that error, or reverse it. In our two tests, that gap lay 0.3 and 0.4 eV above the measured edge of absorption.", "Coordinates of k are in the reciprocal axes of the conventional cell.", "The remaining notes are on the crystal's structure and ground state.", "In a crystal of molecules, the gap in r²SCAN+rVV10 was typically 35 to 45% narrower than by G₀W₀ in our tests."], "values": {"refractive_index_at_long_wavelengths": 1.72, "electronic_permittivity": 2.95, "refractive_index_at_589_nm": 1.75, "refractive_index_at_589_nm_by_polarisation": {"along b": 1.67, "at 39° from a": 1.72, "at 30° from c": 1.87}, "birefringence_at_long_wavelengths": 0.169, "birefringence_at_589_nm": 0.198, "abbe_number": 25, "onset_of_direct_absorption_at_1_per_μm_eV": 4.21, "onset_above_band_gap_eV": 0.0, "onset_of_direct_absorption_at_10_per_μm_eV": 4.44, "direct_absorption_at_589_nm_per_μm": 0, "efficiency_of_an_ideal_solar_cell_0.5_μm_thick_by_direct_absorption_percent": 0.0}, "structure": {"cell": {"a": 5.741, "b": 6.615, "c": 12.637, "beta": 98.27}, "sites": [["C", "2a", 0.038, 0, 0.3858], ["C", "2a", 0.0404, 0.2242, 0.1147], ["C", "2a", 0.0354, 0.608, 0.7089], ["C", "2a", 0.0976, 0.4971, 0.5322], ["C", "2a", 0.2228, 0.7517, 0.9131], ["C", "2a", 0.2471, 0.7199, 0.7186], ["C", "2a", 0.2674, 0.0691, 0.8019], ["C", "2a", 0.3113, 0.6002, 0.5428], ["C", "2a", 0.3251, 0.8429, 0.8181], ["C", "2a", 0.3826, 0.7099, 0.6355], ["C", "2a", 0.4079, 0.169, 0.7235], ["H", "2a", 0.0372, 0.4111, 0.4604], ["H", "2a", 0.1116, 0.1574, 0.0473], ["H", "2a", 0.0784, 0.0873, 0.7729], ["H", "2a", 0.119, 0.3757, 0.1281], ["H", "2a", 0.2018, 0.9156, 0.3933], ["H", "2a", 0.2565, 0.0389, 0.2235], ["H", "2a", 0.2553, 0.8517, 0.9825], ["H", "2a", 0.3, 0.31, 0.8997], ["H", "2a", 0.3803, 0.3321, 0.7236], ["H", "2a", 0.3506, 0.1158, 0.6423], ["H", "2a", 0.4212, 0.5959, 0.4801], ["H", "2a", 0.404, 0.6374, 0.2544], ["H", "2a", 0.4607, 0.587, 0.9993], ["H", "2a", 0.4508, 0.2903, 0.3558], ["H", "2a", 0.5171, 0.8337, 0.8375], ["O", "2a", 0.3187, 0.1625, 0.9048], ["O", "2a", 0.3314, 0.561, 0.9408], ["N", "2a", 0.0914, 0.0938, 0.2069]], "relaxed_in": "r²SCAN+rVV10", "starting_structure": "a measured one from the Crystallography Open Database"}, "ground_state": {"method": "r²SCAN+rVV10", "program": "dft", "energy_above_hull_meV_per_atom": 141, "magnetic_order": "none"}, "notes_on_the_results": {"notes": ["Every transition is moved up by 0.80 eV, which makes the least direct gap 4.21 eV, as in HSE06. That is also its band gap.", "The transition across r²SCAN+rVV10's least direct gap, at the zone-boundary point k = (0.5, 0, −0.5), is weak: its Kane energy 2|p|²/m is 0.37 eV, as a mean over polarisations. The first transition at that point whose mean Kane energy is 1 eV or more lies 0.78 eV higher.", "Some polarisation reaches 1 per μm at 4.21 eV, and at 4.37 eV all of them do, a spread of 0.17 eV. The first polarisation lies at 29° from c and the last at 25° from a, 85° apart.", "Up to 11 eV, the mean ε₂, smoothed by 0.1 eV, has peaks of 3.4 at 5.1 eV, 2.5 at 5.9 eV and 1.0 at 7.2 eV."]}, "run_times": {"this_property": ["HSE06 single point with band energies (58 atoms, 18 k-points, bands at 6 k-points): 27 s on 16 vCPUs (AMD EPYC).", "r²SCAN+rVV10 single point with independent-particle optics (58 atoms, 40 k-points, 20-point k-mesh for the optics, 202 bands, k·p interpolation between the k-points): 31 s on 16 vCPUs (AMD EPYC).", "r²SCAN+rVV10 single point with independent-particle optics (58 atoms, 40 k-points, 1 k-point for the optics, 78 empty bands): 20 s on 16 vCPUs (AMD EPYC).", "Together these used 21 vCPU-minutes."]}}